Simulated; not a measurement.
{"formula": "Rb3TlO3", "space_group": "C2/m", "property": "electric field gradients and quadrupole couplings", "method": {"name": "r²SCAN", "program": "dft", "known_error": "In our tests on 74 crystals, 83 quadrupole couplings of various elements lay typically 10% from the measured ones, and within 25% four times in five, though small ones can be far off."}, "notes": ["The gradients are for atoms at rest. Vzz is the tensor's principal value of largest size. A coupling is the size of eQVzz/h, for the isotope's tabulated quadrupole moment Q (Stone, IAEA, INDC(NDS)-0833, 2021). A site's number counts its element's sites in the structure's order.", "Spin–orbit coupling is left out, which can move the gradients at and beside Tl. In our tests it moved some heavy elements' by next to nothing, and Bi's in Bi₂Se₃ by over half.", "We haven't compared a gradient at Tl with measurement, so the known error doesn't cover it.", "The remaining notes are on the crystal's structure and ground state.", "The gap in r²SCAN is typically 20 to 30% too narrow, by our tests."], "caution": "Some of these results are doubtful; see the notes after them.", "values": {"sites": {"Rb1": {"Vzz_1e21_V_per_m2": -1.22, "asymmetry": 0.97, "Vzz_axis": "along b", "isotope": "87Rb", "quadrupole_coupling_size_MHz": 3.95, "highest_NQR_line_MHz": 2.26}, "Rb2": {"Vzz_1e21_V_per_m2": -5.41, "asymmetry": 0.38, "Vzz_axis": "at 28° to its shortest bond (to O)", "isotope": "87Rb", "quadrupole_coupling_size_MHz": 17.5, "highest_NQR_line_MHz": 8.95}, "Rb3": {"Vzz_1e21_V_per_m2": -6.76, "asymmetry": 0.01, "Vzz_axis": "towards a neighbouring O", "isotope": "87Rb", "quadrupole_coupling_size_MHz": 21.8, "highest_NQR_line_MHz": 10.9}, "Tl": {"Vzz_1e21_V_per_m2": 32.4, "asymmetry": 0.28}, "O1": {"Vzz_1e21_V_per_m2": 7.34, "asymmetry": 0.96, "isotope": "17O", "quadrupole_coupling_size_MHz": 4.54, "highest_NQR_line_MHz": 1.21}, "O2": {"Vzz_1e21_V_per_m2": 12.0, "asymmetry": 0.09, "isotope": "17O", "quadrupole_coupling_size_MHz": 7.41, "highest_NQR_line_MHz": 2.22}}}, "structure": {"cell": {"a": 7.773, "b": 11.944, "c": 6.968, "beta": 100.19}, "sites": [["Rb", "4g", 0, 0.1891, 0], ["Rb", "4h", 0, 0.2524, 0.5], ["Rb", "4i", 0.3668, 0, 0.1458], ["Tl", "4i", 0.1903, 0, 0.6437], ["O", "4i", 0.0919, 0, 0.3245], ["O", "8j", 0.1886, 0.3527, 0.2261]], "relaxed_in": "r²SCAN", "starting_structure": "a guess, made by putting other elements into another crystal's structure, and relaxing or resizing it with learned potentials"}, "ground_state": {"method": "r²SCAN", "program": "dft", "energy_above_hull_meV_per_atom": 9, "magnetic_order": "none"}, "notes_on_the_results": {"notes": ["Where the asymmetry is near 1, Vzz's sign and axis say little.", "The remaining notes are on the crystal's structure and ground state.", "The crystal lies 9 meV per atom above another structure of this formula, one from the Materials Project in space group P2_1/c."]}, "run_times": {"this_property": ["r²SCAN single point with electric field gradients (14 atoms, 128 k-points): 8 s on 16 vCPUs (Intel Xeon)."]}}